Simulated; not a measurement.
{"formula": "CrF4", "space_group": "P4_2/mnm", "property": "relaxed structure and formation energy", "method": {"name": "r²SCAN+U+rVV10 (U = 1 eV on Cr)", "program": "dft", "known_error": "On oxides and halides with a U in our tests, it missed measured formation enthalpies by 0.03 eV per atom and volumes by 2% on average; but in 131 F-rich crystals, r²SCAN+rVV10, mostly without a U, made every volume smaller than the measured one, by 6% on average. Its competing phases and elements may have used any of our builds. Put on one zero, their energies agreed within 0.13 meV per atom in nine of ten, but about one magnetic run in fifty ended in another state."}, "notes": ["The hull is built from a list of measured and predicted phases of these elements, in the same method. Most of those were relaxed by a learned potential and then loosely by DFT, which in a few left the potential's cell as it was.", "The energies of the metals with a U, and of O₂, F₂ and Cl₂, each have a shift that is fitted to measured formation enthalpies.", "In our tests on fluorides of Cr and Co, the method favoured the metal's higher valence by about 0.2 eV per metal atom, which bears on the energy above the hull.", "A label such as F1 counts that element's sites, in the structure's order.", "The formation energy is relative to Cr's fitted energy and F₂'s fitted energy.", "A real form can lie above another if it is made at high pressure or temperature. DFT can also misrank two forms, as r²SCAN puts rutile above anatase, and hcp Co above bcc.", "Its gap is called direct or indirect in the zone of the magnetic cell, which is twice as large as the crystal's primitive cell and folds its bands.", "In our tests on five chlorides and bromides, the gap in r²SCAN with a U was up to 1.5 eV too narrow. We have tested no fluoride, whose gap may be several eV too narrow.", "r²SCAN+U+rVV10 can choose the wrong magnetic order, or give one to a crystal that really has none."], "caution": "Some of these results are doubtful; see the notes after them.", "values": {"formation_energy_eV_per_atom": -2.594, "energy_above_hull_meV_per_atom": 10, "band_gap_eV": 1.5, "gap_is_direct": true, "least_direct_gap_eV": 1.5, "density_g_per_cm3": 3.57, "volume_Å3_per_atom": 11.9, "magnetic_order": "antiferromagnetic", "kind_of_order_is_decided_in_this_method": true, "net_moment_μB_per_formula_unit": 0.0, "dimensions_of_bonding": 1, "is_polar": false, "nearest_neighbours_Å": {"Cr–F": 1.7}, "neighbours": {"Cr": "6 F (2 at 1.70, 2 at 1.89 and 2 at 1.94 Å) [CrF₆ octahedron, uneven bonds, angles 73 to 104°]", "F1": "2 Cr at 1.94 Å (107° apart)", "F2": "2 Cr at 1.89 Å (174° apart)", "F3": "1 Cr at 1.70 Å"}, "shortest_distances_of_other_pairs_Å": {"Cr–Cr": 3.12}, "lowest_mixture_of_other_formulas": [{"formula": "CrF5", "space_group": "Pbcm", "share_of_atoms": 0.6, "formation_energy_eV_per_atom": -2.287, "structure_is_from": "the Materials Project"}, {"formula": "CrF3", "space_group": "R-3c", "share_of_atoms": 0.4, "formation_energy_eV_per_atom": -3.045, "structure_is_from": "the Materials Project"}], "energy_above_that_mixture_meV_per_atom": -4}, "measured": ["Measured on CrF4 (amorphous): density 2.89 g/cm³.", "Measured: formation enthalpy -1203 kJ/mol (give or take 0.027, at 298 K, from gas-phase and heterogeneous equilibria).", "Measured on CrF4 (C2/c): volume 12.42 Å³/atom (diffraction)."], "structure": {"cell": {"a": 7.936, "c": 3.78}, "sites": [["Cr", "4f", 0.1388, 0.1388, 0], ["F", "4g", 0.1029, 0.8971, 0], ["F", "4g", 0.3695, 0.6305, 0], ["F", "8i", 0.1122, 0.3511, 0]], "relaxed_in": "r²SCAN+U+rVV10 (U = 1 eV on Cr)", "before_relaxation": {"source": "a calculated one from the Materials Project", "space_group": "P4_2/mnm", "cell": {"a": 8.056, "c": 3.786}, "sites": [["Cr", "4f", 0.1368, 0.1368, 0], ["F", "4g", 0.1017, 0.8983, 0], ["F", "4g", 0.3725, 0.6275, 0], ["F", "8i", 0.1112, 0.3473, 0]]}}, "notes_on_the_results": {"notes": ["DFT reaches this structure both by itself and after a learned potential has taken the relaxation's first steps. No distortion of lower symmetry was looked for, except any that an order of spins or orbitals brings, so the crystal may be unstable against one.", "Through its 6 F, Cr shares an edge with 1 Cr, and corners with 2 Cr (Cr–F–Cr 174°).", "The strongest bonds, judged by their lengths, form chains, and the shortest contact between those is F–F at 2.82 Å.", "The crystal lies 10 meV per atom above another structure of this formula, a measured one (COD 1535142) in space group C2/c. That structure has a formation energy of −2.605 eV per atom and 11.7 Å³ per atom, and is listed with 40 atoms in its primitive cell. On its own mesh of k-points, that structure's gap is 1.3 eV in r²SCAN+U+rVV10 (a full calculation may find another magnetic order, and a gap that differs by about 1 eV).", "The relaxed crystal is itself among the listed phases, one from the Materials Project, and the Materials Project or the COD lists a sample in its space group.", "Occupations of the d shells' natural orbitals, out of 1 for each spin, with U = 1 eV on Cr: Cr, majority 0.96 × 2, 0.37, 0.32, 0.27 and minority 0.30, 0.25, 0.22, 0.15, 0.14.", "The electrons with a U may settle in several states, and this is the lowest that a search found in this cell."]}, "run_times": {"relaxation_and_ground_state": ["r²SCAN+U+rVV10 single point, 12 runs (20 atoms): from 10 s (32 k-points, spin-polarised) to 17 s (54 k-points, spin-polarised, light settings) on 4 vCPUs (AMD EPYC), summing to 2.5 min.", "r²SCAN+U+rVV10 single point, 10 runs (40 atoms, spin-polarised, light settings): from 8 s (20 k-points) to 16 s (3×3×3 k-mesh) on 16 vCPUs (AMD EPYC), summing to 1.9 min.", "r²SCAN+U+rVV10 search for the lowest filling of the orbitals, 3 runs (spin-polarised, light settings): from 31 s (40 atoms, 8 k-points) to 80 s (20 atoms, 12 k-points) on 4 vCPUs (AMD EPYC), summing to 3.1 min.", "r²SCAN+U+rVV10 relaxation, 7 runs (spin-polarised): from 8 s (20 atoms, 54 k-points, 2 steps) to 34 s (40 atoms, 96 k-points, 2 steps) on 16 vCPUs (AMD EPYC), summing to 2.2 min.", "r²SCAN+U+rVV10 single point with band energies, 2 runs (40 atoms, 96 k-points, spin-polarised): 47 s (bands at 20 k-points) and 60 s (bands at 35 k-points) on 16 vCPUs (AMD EPYC).", "Together these used 1.9 vCPU-hours."]}}